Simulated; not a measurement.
{"formula": "Sr6Sb3P", "space_group": "P2_1/c", "property": "Mössbauer parameters", "of": {"nucleus": "121Sb"}, "method": {"name": "r²SCAN+rVV10", "program": "dft", "known_error": "In our tests its isomer shifts missed 16 measured ones by 0.5 mm/s on average, and its quadrupole couplings missed 83 measured ones of various elements, three of them Sb's, by 10% in the median."}, "notes": ["The parameters are for atoms at rest. Velocities are for the γ ray of 37.13 keV. The coupling is eQVzz, for the ground level's tabulated quadrupole moment Q of −543 mb (Stone, IAEA, INDC(NDS)-0833, 2021). A site's number counts its element's sites in the structure's order.", "The isomer shift is against InSb, from the density at the nucleus by a straight line that is fitted to the measured shifts of 16 sites. In our tests that line put InSb itself at +0.47 mm/s, and not at zero. How well it ranks similar crystals hasn't been tested.", "Spin–orbit coupling is left out, which can move the gradients at and beside Sb. In our tests it moved some heavy elements' by next to nothing, and Bi's in Bi₂Se₃ by over half.", "The remaining notes are on the crystal's structure and ground state.", "The gap in r²SCAN+rVV10 is typically 20 to 30% too narrow, by our tests."], "structure": {"cell": {"a": 7.975, "b": 8.538, "c": 13.829, "beta": 124.91}, "sites": [["Sr", "4e", 0.1312, 0.1809, 0.4355], ["Sr", "4e", 0.251, 0.6999, 0.4278], ["Sr", "4e", 0.3995, 0.0687, 0.2595], ["Sb", "2a", 0, 0, 0], ["Sb", "4e", 0.2227, 0.0772, 0.7478], ["P", "2d", 0.5, 0, 0.5]], "relaxed_in": "r²SCAN+rVV10", "starting_structure": "a calculated one from the Alexandria database"}, "values": {"sites": {"Sb1": {"isomer_shift_mm_per_s": 1.33, "quadrupole_coupling_mm_per_s": -4.0, "Vzz_1e21_V_per_m2": 9.11, "asymmetry": 0.67, "Vzz_axis": "at 64° to its shortest bond (to Sr)"}, "Sb2": {"isomer_shift_mm_per_s": 1.12, "quadrupole_coupling_mm_per_s": 2.59, "Vzz_1e21_V_per_m2": -5.91, "asymmetry": 0.55, "Vzz_axis": "at 16° to its shortest bond (to Sr)"}}, "mean_isomer_shift_mm_per_s": 1.19}, "ground_state": {"method": "r²SCAN+rVV10", "program": "dft", "energy_above_hull_meV_per_atom": 54, "magnetic_order": "none"}, "notes_on_the_results": {"notes": ["By Löwdin's projections, Sb1's valence shell holds 1.45 s and 4.12 p electrons, of which the p orbital along the axis of Vzz holds 1.35 electrons, and the two across it 1.39 each on average; Sb2's valence shell holds 1.52 s and 4.08 p electrons, of which the p orbital along the axis of Vzz holds 1.38 electrons, and the two across it 1.35 each on average. These counts move charge from anions to cations, so they compare only between sites with like neighbours, and to about 0.03 electron. In our tests an imbalance of under 0.2 electron followed the gradient poorly. In a few test crystals an s electron was worth about −19 mm/s of shift, and a p electron +1."]}, "run_times": {"this_property": ["r²SCAN+rVV10 single point with electric field gradients (20 atoms, 60 k-points): 18 s on 16 vCPUs (AMD EPYC).", "r²SCAN+rVV10 single point (20 atoms, 60 k-points): 28 s on 16 vCPUs (AMD EPYC).", "Together these used 12 vCPU-minutes."]}}